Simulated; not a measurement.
{"series": "Core levels after adsorption of EtSH on bare silicides and aluminides", "what_changes": "the compound", "about": "These values are gathered from the members' own records, and the series may have further members that aren't given here. A pair of members is compared in the methods that have both. The methods disagree on it if two put it in opposite orders, each by more than any stated margin, and it's otherwise too close to tell if one is within that margin. Signs are counted likewise. A percentage is null where the mean size is within the margin. Agreement between methods doesn't show that they're right.", "quantities": [{"quantity": "S 2p3/2 binding energy from the Fermi level, in eV", "methods_and_checks": ["Plane-wave PAW DFT in VASP 6.6.1, as the difference of total energies with and without a core hole, corrected on a surface for the hole's periodic images. Each functional takes the same structure, which r²SCAN+rVV10 in our DFT code relaxed, mostly from a learned potential's proposal. Each element's binding energies are tied to one measured line, so the functionals' agreement on their size shows little, and it's their changes between members that test them. The runs have a frozen core, and on our test molecules r²SCAN's 2p shifts of Al, Si, P and S were on average 6 to 7% larger than all-electron PySCF's, by up to 0.6 eV, and some metals' were off by as large a share or more. A small shift whose initial- and final-state parts nearly cancel can be off by a larger one. A member with unlike atoms of an element gives the sort that its note names. Unless the quantity names an element, that atom can be of another element from one member to the next, as the one that binds comes first. Outside metals each face has its own zero, its vacuum level, so a change of binding energy between faces includes that of their potentials, and spectra wouldn't show it as it stands. Members can differ in their site and coverage, and their own records have the known errors."], "members": [{"member": "bare C54-TiSi₂(001)", "note": "2p3/2 of S in EtSH, bonded to H and C, and to Ti of the surface; its sort is unchecked against measurements", "r²SCAN": 163.95, "RPBE": 163.88, "PBEsol": 163.88}, {"member": "bare CoSi₂(111), ending in a Si–Co–Si trilayer", "note": "2p3/2 of S in EtSH, bonded to H and C, and to Co of the surface; its sort is unchecked against measurements", "r²SCAN": 163.55, "RPBE": 163.57, "PBEsol": 163.58}, {"member": "bare NiSi(010), in the setting Pnma, whose b is the shortest axis", "note": "2p3/2 of S in EtSH, bonded to H and C, and to Ni of the surface; its sort is unchecked against measurements", "r²SCAN": 163.74, "RPBE": 163.73, "PBEsol": 163.71}, {"member": "bare NiAl(110)", "note": "2p3/2 of S in EtSH, bonded to H and C, and to Ni of the surface; its sort is unchecked against measurements", "r²SCAN": 163.69, "RPBE": 163.67, "PBEsol": 163.67}, {"member": "bare RuAl(110)", "note": "2p3/2 of S in EtSH, bonded to H and C, and to 2 Ru of the surface; its sort is unchecked against measurements", "r²SCAN": 164.12, "RPBE": 164.09, "PBEsol": 164.1}], "agreement": {"margin": 0.1, "all methods": {"on_each_member's_sign": {"agree": 5, "disagree": 0}, "on_each_pair's_order": {"agree": 8, "disagree": 0, "too_close_to_tell": 2}}, "RPBE against r²SCAN": {"on_each_member's_sign": {"agree": 5, "disagree": 0}, "on_each_pair's_order": {"agree": 8, "disagree": 0, "too_close_to_tell": 2}, "mean_difference": -0.022, "mean_absolute_difference_as_percent_of_the_mean_size": 0.0, "mean_absolute_difference_in_changes_between_members_as_percent_of_their_mean_size": 14.3}, "PBEsol against r²SCAN": {"on_each_member's_sign": {"agree": 5, "disagree": 0}, "on_each_pair's_order": {"agree": 8, "disagree": 0, "too_close_to_tell": 2}, "mean_difference": -0.022, "mean_absolute_difference_as_percent_of_the_mean_size": 0.0, "mean_absolute_difference_in_changes_between_members_as_percent_of_their_mean_size": 15.0}}}, {"quantity": "shift from free EtSH's S bonded to H and C, in eV", "methods_and_checks": ["Plane-wave PAW DFT in VASP 6.6.1, as the difference of total energies with and without a core hole, corrected on a surface for the hole's periodic images. Each functional takes the same structure, which r²SCAN+rVV10 in our DFT code relaxed, mostly from a learned potential's proposal. Each element's binding energies are tied to one measured line, so the functionals' agreement on their size shows little, and it's their changes between members that test them. The runs have a frozen core, and on our test molecules r²SCAN's 2p shifts of Al, Si, P and S were on average 6 to 7% larger than all-electron PySCF's, by up to 0.6 eV, and some metals' were off by as large a share or more. A small shift whose initial- and final-state parts nearly cancel can be off by a larger one. A member with unlike atoms of an element gives the sort that its note names. Unless the quantity names an element, that atom can be of another element from one member to the next, as the one that binds comes first. Outside metals each face has its own zero, its vacuum level, so a change of binding energy between faces includes that of their potentials, and spectra wouldn't show it as it stands. Members can differ in their site and coverage, and their own records have the known errors."], "members": [{"member": "bare C54-TiSi₂(001)", "note": "2p3/2 of S in EtSH, bonded to H and C, and to Ti of the surface; counted from free EtSH's S bonded to H and C; its sort is unchecked against measurements", "r²SCAN": -1.46, "RPBE": -1.62, "PBEsol": -1.5}, {"member": "bare CoSi₂(111), ending in a Si–Co–Si trilayer", "note": "2p3/2 of S in EtSH, bonded to H and C, and to Co of the surface; counted from free EtSH's S bonded to H and C; its sort is unchecked against measurements", "r²SCAN": -0.33, "RPBE": -0.53, "PBEsol": -0.44}, {"member": "bare NiSi(010), in the setting Pnma, whose b is the shortest axis", "note": "2p3/2 of S in EtSH, bonded to H and C, and to Ni of the surface; counted from free EtSH's S bonded to H and C; its sort is unchecked against measurements", "r²SCAN": -0.71, "RPBE": -0.89, "PBEsol": -0.78}, {"member": "bare NiAl(110)", "note": "2p3/2 of S in EtSH, bonded to H and C, and to Ni of the surface; counted from free EtSH's S bonded to H and C; its sort is unchecked against measurements", "r²SCAN": -0.66, "RPBE": -0.87, "PBEsol": -0.74}, {"member": "bare RuAl(110)", "note": "2p3/2 of S in EtSH, bonded to H and C, and to 2 Ru of the surface; counted from free EtSH's S bonded to H and C; its sort is unchecked against measurements", "r²SCAN": -0.31, "RPBE": -0.49, "PBEsol": -0.32}], "agreement": {"margin": 0.1, "all methods": {"on_each_member's_sign": {"agree": 5, "disagree": 0}, "on_each_pair's_order": {"agree": 8, "disagree": 0, "too_close_to_tell": 2}}, "RPBE against r²SCAN": {"on_each_member's_sign": {"agree": 5, "disagree": 0}, "on_each_pair's_order": {"agree": 8, "disagree": 0, "too_close_to_tell": 2}, "mean_difference": -0.186, "mean_absolute_difference_as_percent_of_the_mean_size": 26.8, "mean_absolute_difference_in_changes_between_members_as_percent_of_their_mean_size": 4.5}, "PBEsol against r²SCAN": {"on_each_member's_sign": {"agree": 5, "disagree": 0}, "on_each_pair's_order": {"agree": 8, "disagree": 0, "too_close_to_tell": 2}, "mean_difference": -0.062, "mean_absolute_difference_as_percent_of_the_mean_size": 8.9, "mean_absolute_difference_in_changes_between_members_as_percent_of_their_mean_size": 9.0}}}, {"quantity": "C 1s binding energy from the Fermi level, in eV", "methods_and_checks": ["Plane-wave PAW DFT in VASP 6.6.1, as the difference of total energies with and without a core hole, corrected on a surface for the hole's periodic images. Each functional takes the same structure, which r²SCAN+rVV10 in our DFT code relaxed, mostly from a learned potential's proposal. Each element's binding energies are tied to one measured line, so the functionals' agreement on their size shows little, and it's their changes between members that test them. The runs have a frozen core, and on our test molecules r²SCAN's 2p shifts of Al, Si, P and S were on average 6 to 7% larger than all-electron PySCF's, by up to 0.6 eV, and some metals' were off by as large a share or more. A small shift whose initial- and final-state parts nearly cancel can be off by a larger one. A member with unlike atoms of an element gives the sort that its note names. Unless the quantity names an element, that atom can be of another element from one member to the next, as the one that binds comes first. Outside metals each face has its own zero, its vacuum level, so a change of binding energy between faces includes that of their potentials, and spectra wouldn't show it as it stands. Members can differ in their site and coverage, and their own records have the known errors."], "members": [{"member": "bare C54-TiSi₂(001)", "note": "1s of C in EtSH, bonded to 2 H, C and S; its sort is unchecked against measurements", "r²SCAN": 285.77, "RPBE": 285.69, "PBEsol": 285.69}, {"member": "bare CoSi₂(111), ending in a Si–Co–Si trilayer", "note": "1s of C in EtSH, bonded to 2 H, C and S; its sort is unchecked against measurements", "r²SCAN": 284.83, "RPBE": 284.85, "PBEsol": 284.9}, {"member": "bare NiSi(010), in the setting Pnma, whose b is the shortest axis", "note": "1s of C in EtSH, bonded to 2 H, C and S; its sort is unchecked against measurements", "r²SCAN": 285.55, "RPBE": 285.52, "PBEsol": 285.52}, {"member": "bare NiAl(110)", "note": "1s of C in EtSH, bonded to 2 H, C and S; its sort is unchecked against measurements", "r²SCAN": 285.36, "RPBE": 285.32, "PBEsol": 285.34}, {"member": "bare RuAl(110)", "note": "1s of C in EtSH, bonded to 2 H, C and S; its sort is unchecked against measurements", "r²SCAN": 285.08, "RPBE": 285.06, "PBEsol": 285.09}], "agreement": {"margin": 0.1, "all methods": {"on_each_member's_sign": {"agree": 5, "disagree": 0}, "on_each_pair's_order": {"agree": 10, "disagree": 0}}, "RPBE against r²SCAN": {"on_each_member's_sign": {"agree": 5, "disagree": 0}, "on_each_pair's_order": {"agree": 10, "disagree": 0}, "mean_difference": -0.03, "mean_absolute_difference_as_percent_of_the_mean_size": 0.0, "mean_absolute_difference_in_changes_between_members_as_percent_of_their_mean_size": 9.4}, "PBEsol against r²SCAN": {"on_each_member's_sign": {"agree": 5, "disagree": 0}, "on_each_pair's_order": {"agree": 10, "disagree": 0}, "mean_difference": -0.01, "mean_absolute_difference_as_percent_of_the_mean_size": 0.0, "mean_absolute_difference_in_changes_between_members_as_percent_of_their_mean_size": 14.5}}}, {"quantity": "shift from free EtSH's C bonded to 2 H, C and S, in eV", "methods_and_checks": ["Plane-wave PAW DFT in VASP 6.6.1, as the difference of total energies with and without a core hole, corrected on a surface for the hole's periodic images. Each functional takes the same structure, which r²SCAN+rVV10 in our DFT code relaxed, mostly from a learned potential's proposal. Each element's binding energies are tied to one measured line, so the functionals' agreement on their size shows little, and it's their changes between members that test them. The runs have a frozen core, and on our test molecules r²SCAN's 2p shifts of Al, Si, P and S were on average 6 to 7% larger than all-electron PySCF's, by up to 0.6 eV, and some metals' were off by as large a share or more. A small shift whose initial- and final-state parts nearly cancel can be off by a larger one. A member with unlike atoms of an element gives the sort that its note names. Unless the quantity names an element, that atom can be of another element from one member to the next, as the one that binds comes first. Outside metals each face has its own zero, its vacuum level, so a change of binding energy between faces includes that of their potentials, and spectra wouldn't show it as it stands. Members can differ in their site and coverage, and their own records have the known errors."], "members": [{"member": "bare C54-TiSi₂(001)", "note": "1s of C in EtSH, bonded to 2 H, C and S; counted from free EtSH's C bonded to 2 H, C and S; its sort is unchecked against measurements", "r²SCAN": -2.01, "RPBE": -2.11, "PBEsol": -2.05}, {"member": "bare CoSi₂(111), ending in a Si–Co–Si trilayer", "note": "1s of C in EtSH, bonded to 2 H, C and S; counted from free EtSH's C bonded to 2 H, C and S; its sort is unchecked against measurements", "r²SCAN": -1.42, "RPBE": -1.56, "PBEsol": -1.49}, {"member": "bare NiSi(010), in the setting Pnma, whose b is the shortest axis", "note": "1s of C in EtSH, bonded to 2 H, C and S; counted from free EtSH's C bonded to 2 H, C and S; its sort is unchecked against measurements", "r²SCAN": -1.27, "RPBE": -1.41, "PBEsol": -1.33}, {"member": "bare NiAl(110)", "note": "1s of C in EtSH, bonded to 2 H, C and S; counted from free EtSH's C bonded to 2 H, C and S; its sort is unchecked against measurements", "r²SCAN": -1.36, "RPBE": -1.53, "PBEsol": -1.43}, {"member": "bare RuAl(110)", "note": "1s of C in EtSH, bonded to 2 H, C and S; counted from free EtSH's C bonded to 2 H, C and S; its sort is unchecked against measurements", "r²SCAN": -1.71, "RPBE": -1.83, "PBEsol": -1.7}], "agreement": {"margin": 0.1, "all methods": {"on_each_member's_sign": {"agree": 5, "disagree": 0}, "on_each_pair's_order": {"agree": 8, "disagree": 0, "too_close_to_tell": 2}}, "RPBE against r²SCAN": {"on_each_member's_sign": {"agree": 5, "disagree": 0}, "on_each_pair's_order": {"agree": 8, "disagree": 0, "too_close_to_tell": 2}, "mean_difference": -0.134, "mean_absolute_difference_as_percent_of_the_mean_size": 8.6, "mean_absolute_difference_in_changes_between_members_as_percent_of_their_mean_size": 8.7}, "PBEsol against r²SCAN": {"on_each_member's_sign": {"agree": 5, "disagree": 0}, "on_each_pair's_order": {"agree": 8, "disagree": 0, "too_close_to_tell": 2}, "mean_difference": -0.046, "mean_absolute_difference_as_percent_of_the_mean_size": 3.2, "mean_absolute_difference_in_changes_between_members_as_percent_of_their_mean_size": 10.4}}}, {"quantity": "shift from free EtSH's C bonded to 3 H and C, in eV", "methods_and_checks": ["Plane-wave PAW DFT in VASP 6.6.1, as the difference of total energies with and without a core hole, corrected on a surface for the hole's periodic images. Each functional takes the same structure, which r²SCAN+rVV10 in our DFT code relaxed, mostly from a learned potential's proposal. Each element's binding energies are tied to one measured line, so the functionals' agreement on their size shows little, and it's their changes between members that test them. The runs have a frozen core, and on our test molecules r²SCAN's 2p shifts of Al, Si, P and S were on average 6 to 7% larger than all-electron PySCF's, by up to 0.6 eV, and some metals' were off by as large a share or more. A small shift whose initial- and final-state parts nearly cancel can be off by a larger one. A member with unlike atoms of an element gives the sort that its note names. Unless the quantity names an element, that atom can be of another element from one member to the next, as the one that binds comes first. Outside metals each face has its own zero, its vacuum level, so a change of binding energy between faces includes that of their potentials, and spectra wouldn't show it as it stands. Members can differ in their site and coverage, and their own records have the known errors."], "members": [{"member": "bare C54-TiSi₂(001)", "note": "1s of C in EtSH, bonded to 3 H and C; counted from free EtSH's C bonded to 3 H and C; its own record has a doubt; its sort is unchecked against measurements. With a hole in every cell the work function is under 2 eV, so the species probably draws too many electrons.", "r²SCAN": -0.81, "RPBE": -1.0, "PBEsol": -0.91}, {"member": "bare CoSi₂(111), ending in a Si–Co–Si trilayer", "note": "1s of C in EtSH, bonded to 3 H and C; counted from free EtSH's C bonded to 3 H and C; its own record has a doubt; its sort is unchecked against measurements. With a hole in every cell the work function is under 2 eV, so the species probably draws too many electrons.", "r²SCAN": -0.3, "RPBE": -0.35, "PBEsol": -0.35}, {"member": "bare NiSi(010), in the setting Pnma, whose b is the shortest axis", "note": "1s of C in EtSH, bonded to 3 H and C; counted from free EtSH's C bonded to 3 H and C; its own record has a doubt; its sort is unchecked against measurements. With a hole in every cell the work function is under 2 eV, so the species probably draws too many electrons.", "r²SCAN": -1.02, "RPBE": -1.14, "PBEsol": -1.09}, {"member": "bare NiAl(110)", "note": "1s of C in EtSH, bonded to 3 H and C; counted from free EtSH's C bonded to 3 H and C; its own record has a doubt; its sort is unchecked against measurements. With a hole in every cell the work function is under 2 eV, so the species probably draws too many electrons.", "r²SCAN": -0.15, "RPBE": -0.39, "PBEsol": -0.27}, {"member": "bare RuAl(110)", "note": "1s of C in EtSH, bonded to 3 H and C; counted from free EtSH's C bonded to 3 H and C; its own record has a doubt; its sort is unchecked against measurements. With a hole in every cell the work function is under 2 eV, so the species probably draws too many electrons.", "r²SCAN": -0.78, "RPBE": -0.89, "PBEsol": -0.81}], "agreement": {"margin": 0.1, "all methods": {"on_each_member's_sign": {"agree": 5, "disagree": 0}, "on_each_pair's_order": {"agree": 8, "disagree": 0, "too_close_to_tell": 2}}, "RPBE against r²SCAN": {"on_each_member's_sign": {"agree": 5, "disagree": 0}, "on_each_pair's_order": {"agree": 8, "disagree": 0, "too_close_to_tell": 2}, "mean_difference": -0.142, "mean_absolute_difference_as_percent_of_the_mean_size": 23.2, "mean_absolute_difference_in_changes_between_members_as_percent_of_their_mean_size": 20.4}, "PBEsol against r²SCAN": {"on_each_member's_sign": {"agree": 5, "disagree": 0}, "on_each_pair's_order": {"agree": 8, "disagree": 0, "too_close_to_tell": 2}, "mean_difference": -0.074, "mean_absolute_difference_as_percent_of_the_mean_size": 12.1, "mean_absolute_difference_in_changes_between_members_as_percent_of_their_mean_size": 10.2}}}, {"quantity": "shift from the substrate's own line, of a surface atom that the species has changed, in eV", "methods_and_checks": ["Plane-wave PAW DFT in VASP 6.6.1, as the difference of total energies with and without a core hole, corrected on a surface for the hole's periodic images. Each functional takes the same structure, which r²SCAN+rVV10 in our DFT code relaxed, mostly from a learned potential's proposal. Each element's binding energies are tied to one measured line, so the functionals' agreement on their size shows little, and it's their changes between members that test them. The runs have a frozen core, and on our test molecules r²SCAN's 2p shifts of Al, Si, P and S were on average 6 to 7% larger than all-electron PySCF's, by up to 0.6 eV, and some metals' were off by as large a share or more. A small shift whose initial- and final-state parts nearly cancel can be off by a larger one. A member with unlike atoms of an element gives the sort that its note names. Unless the quantity names an element, that atom can be of another element from one member to the next, as the one that binds comes first. Outside metals each face has its own zero, its vacuum level, so a change of binding energy between faces includes that of their potentials, and spectra wouldn't show it as it stands. Members can differ in their site and coverage, and their own records have the known errors."], "members": [{"member": "bare C54-TiSi₂(001)", "note": "2p3/2 of surface Ti bonded to 8 Si, and to S of the species; its sort is unchecked against measurements", "r²SCAN": 0.51, "RPBE": 0.47, "PBEsol": 0.47}, {"member": "bare CoSi₂(111), ending in a Si–Co–Si trilayer", "note": "2p3/2 of surface Co bonded to 7 Si, and to S of the species; its sort is unchecked against measurements", "r²SCAN": -0.14, "RPBE": -0.15, "PBEsol": -0.13}, {"member": "bare NiSi(010), in the setting Pnma, whose b is the shortest axis", "note": "2p3/2 of surface Ni bonded to 4 Si, and to S of the species; its sort is unchecked against measurements", "r²SCAN": -0.66, "RPBE": -0.63, "PBEsol": -0.62}, {"member": "bare NiAl(110)", "note": "2p3/2 of surface Ni bonded to 6 Al and 4 Ni, and to S of the species; its sort is unchecked against measurements", "r²SCAN": -0.04, "RPBE": -0.06, "PBEsol": -0.07}, {"member": "bare RuAl(110)", "note": "3d5/2 of surface Ru bonded to 6 Al and 4 Ru, and to S of the species; its sort is unchecked against measurements", "r²SCAN": 0.23, "RPBE": 0.2, "PBEsol": 0.2}], "agreement": {"margin": 0.1, "all methods": {"on_each_member's_sign": {"agree": 4, "disagree": 0, "too_close_to_tell": 1}, "on_each_pair's_order": {"agree": 9, "disagree": 0, "too_close_to_tell": 1}}, "RPBE against r²SCAN": {"on_each_member's_sign": {"agree": 4, "disagree": 0, "too_close_to_tell": 1}, "on_each_pair's_order": {"agree": 9, "disagree": 0, "too_close_to_tell": 1}, "mean_difference": -0.014, "mean_absolute_difference_as_percent_of_the_mean_size": 8.2, "mean_absolute_difference_in_changes_between_members_as_percent_of_their_mean_size": 5.9}, "PBEsol against r²SCAN": {"on_each_member's_sign": {"agree": 4, "disagree": 0, "too_close_to_tell": 1}, "on_each_pair's_order": {"agree": 9, "disagree": 0, "too_close_to_tell": 1}, "mean_difference": -0.01, "mean_absolute_difference_as_percent_of_the_mean_size": 9.5, "mean_absolute_difference_in_changes_between_members_as_percent_of_their_mean_size": 7.4}}}]}